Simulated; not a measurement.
{"formula": "MgZnS2", "space_group": "R3m", "property": "second-order optical susceptibility", "method": {"name": "r²SCAN perturbation theory to third order, for the electrons at low frequency with the ions held", "program": "The DFT code, with our own scripts for the figures over directions", "known_error": "In our tests on 17 crystals with gaps over 1.5 eV in r²SCAN, a main entry was typically 15% from the one measured with infrared light and at worst 3 times it, in NaNO₂, and small entries were far rougher."}, "notes": ["The response has local fields but no excitons, and keeps r²SCAN's own gap, which is about 3.0 eV on its k-mesh, though a mesh can miss the band edges.", "d is half of χ⁽²⁾, in Voigt's notation with x along a and z along c. Symmetry, and Kleinman's at low frequency, gives the entries that aren't listed, and all change sign in the inverted crystal.", "A powder's d is Kurtz and Perry's root mean square over orientations, which ignores phase matching. The largest d is a size, without its sign.", "Miller's ratio is the powder's d over the cube of the mean linear susceptibility.", "The remaining notes are on the crystal's structure and ground state.", "The gap in r²SCAN is typically 20 to 30% too narrow, by our tests."], "values": {"powder_d_pm_per_V": 4.39, "largest_d_with_pump_and_harmonic_polarised_alike_pm_per_V": 6.54, "light_polarised_for_that_d": "at θ = 72° from z and φ = −30° from x", "d_pm_per_V": {"d22": 5.21, "d33": -3.53, "d31": 2.57}, "refractive_indices_for_light_polarised": {"across c": 2.146, "along c": 2.112}, "miller_ratio_pm_per_V": 0.098}, "structure": {"cell": {"a": 3.904, "c": 19.182}, "sites": [["Mg", "3a", 0, 0, 0], ["Zn", "3a", 0, 0, 0.4997], ["S", "3a", 0, 0, 0.378], ["S", "3a", 0, 0, 0.8721]], "relaxed_in": "r²SCAN", "starting_structure": "a calculated one from the Alexandria database"}, "ground_state": {"method": "r²SCAN", "program": "dft", "energy_above_hull_meV_per_atom": 34, "magnetic_order": "none"}, "run_times": {"this_property": ["r²SCAN DFPT Raman tensors and χ⁽²⁾ with their ground state (4 atoms, 4×4×4 k-mesh, 9×9×9 k-mesh for the density and further k-points of its own for the field's response): 24 s on 16 vCPUs (Intel Xeon)."]}}